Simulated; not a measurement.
{"formula": "LaAgP2Se6", "space_group": "P-31c", "property": "large polarons", "method": {"name": "r²SCAN+rVV10, by Fröhlich's model and Feynman's solution of it, from the band masses, the Born charges and the vibrations at Γ, with the response to a field in r²SCAN", "program": "dft", "known_error": "In our tests on six simple semiconductors and halides, the electrons' coupling lay within 20% of the value that follows from measurements in five (listed by Devreese, arXiv:cond-mat/0004497) and was half of it in CuCl (whose measured phonon we took from memory), and holes, edges of d or f bands and compounds of Pb, Bi or Po weren't tested."}, "notes": ["Spin–orbit coupling is left out. Where an edge is made of the levels of Se, other than s levels, it can change that carrier's mass severalfold, and the other values change with the mass.", "Masses are in electron masses, at the polar phonons' energy from each band edge, and α is the Fröhlich coupling. The model leaves out short-range forces, which can trap a carrier whatever its α.", "Here k is in the reciprocal vectors of the cell that is given.", "The remaining notes are on the crystal's structure and ground state.", "r²SCAN+rVV10 puts Cu's and Ag's filled d levels too high, so such a compound's gap is typically 0.6 to 1.1 eV too narrow, and can close."], "caution": "Some of these results are doubtful; see the notes after them.", "structure": {"cell": {"a": 6.751, "c": 13.72}, "sites": [["Ag", "2c", "1/3", "2/3", 0.25], ["La", "2a", 0, 0, 0.25], ["P", "4f", "1/3", "2/3", 0.6668], ["Se", "12i", 0.0162, 0.3668, 0.618]], "relaxed_in": "r²SCAN+rVV10", "starting_structure": "a guess, made by putting other elements into another crystal's structure, and relaxing or resizing it with learned potentials"}, "values": {"electron_frohlich_coupling": null, "electron_polaron_binding_meV": null, "electron_polaron_mass_m_e": null, "hole_frohlich_coupling": null, "hole_polaron_binding_meV": null, "hole_polaron_mass_m_e": null, "mean_longitudinal_polar_phonon_meV": null}, "ground_state": {"method": "r²SCAN+rVV10", "program": "dft", "energy_above_hull_meV_per_atom": 53, "magnetic_order": "none"}, "notes_on_the_results": {"notes": ["A vibration at Γ is imaginary, at 29i cm⁻¹, so the crystal would distort. That vibration's kinetic energy is 51% Se and 41% Ag.", "ε∞ is 6.51. What follows is for the undistorted crystal, and leaves out any vibration that stays imaginary with the long wave's own field. By the others, 1/ε∞ − 1/ε₀, as a mean over directions, is 0.0603. The longitudinal polar modes that screen most lie between 4 and 56 meV. One mean stands for them only roughly. Of all this, only ε∞ counts as a value.", "Electrons, at a point near k = (0.67, −0.33, 0.16): the conductivity mass is 1.0, and α uses ⟨√m⟩² = 1.1, over 2 bands. Summed over the polar modes, α is 1.92, and with a mean phonon of 16 meV the length √(ħ/2mω) is 14.9 Å. The polaron is bound by 30.9 meV, and its mass is 1.6. With the band's anisotropy, the coupling is taken to add to the polaron's mass as α = 2.32 would in a round band. The bands' mixing, which is left out, would make the polaron heavier. By direction and band, the masses run from about 0.39 to 4.9 or more, so one mass stands for them only roughly. None of these numbers for the electrons counts as a value, since the crystal would distort.", "Holes, at a point near k = (0.18, 0.18, 0.16): the conductivity mass is 1.7, and α uses ⟨√m⟩² = 1.7. Summed over the polar modes, α is 2.47, and with a mean phonon of 16 meV the length √(ħ/2mω) is 11.9 Å. The polaron is bound by 40.5 meV, and its mass is 2.8. At 0.34 Å⁻¹ from this edge the band is still within 0.05 eV of it, where even the heaviest fitted mass would put it 0.21 eV away. So the band is flatter along that way than the model takes it to be, or has another valley there, and these carriers' values are rough. None of these numbers for the holes counts as a value, since the crystal would distort."]}, "run_times": {"this_property": ["r²SCAN+rVV10 finite-difference Γ-point phonons with their ground state (20 atoms, 32 k-points): 2.0 min on 16 vCPUs (Intel Xeon).", "r²SCAN DFPT permittivity and Born charges with their ground state (20 atoms, 32 k-points, further k-points of its own for the field's response): 79 s on 16 vCPUs (Intel Xeon).", "r²SCAN+rVV10 single point with band energies, 2 runs (20 atoms, 32 k-points): 42 s (bands at 71 k-points) and 55 s (bands at 197 k-points) on 16 vCPUs (Intel Xeon).", "r²SCAN+rVV10 single point with band energies, 2 runs (20 atoms, 32 k-points, bands at 1 k-point): 14 to 19 s each on 4 vCPUs (Intel Xeon).", "Together these used 82 vCPU-minutes."]}}